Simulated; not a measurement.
{"formula": "Ag3SbSe2S2", "space_group": "C2", "property": "surface energy and band edges", "of": {"face": "(1 0 0)", "termination": "Ag, with Se at 0.84 Å beneath it as cut"}, "method": {"name": "r²SCAN+rVV10 on a slab, with HSE06 for the band edges that are marked so", "program": "dft", "known_error": "In our tests on ten faces, ionisation energies were on average 0.4 eV off in HSE06 and 0.8 in r²SCAN, and up to 1.1 and 1.7 too low (MgO), and seven faces' affinities 0.3 and 0.4 eV off on average, and up to 0.9 and 1.2; the surface energy is untested."}, "notes": ["The cut breaks 5.7 Ag–S (2.50 Å) and 5.7 Ag–Se (2.82 Å) bonds per nm², for the two new faces together.", "The slab is bare and stoichiometric. A learned potential (PET-OMat) chose its cut and starting positions, from which r²SCAN+rVV10 relaxed it, with its middle held. A reconstruction may have been missed.", "The values leave out spin–orbit coupling.", "The remaining notes are on the crystal's structure and ground state.", "r²SCAN+rVV10 puts Cu's and Ag's filled d levels too high, so such a compound's gap is typically 0.6 to 1.1 eV too narrow, and can close."], "caution": "Some of these results are doubtful; see the notes after them.", "values": {"surface_energy_J_per_m2": 0.34, "ionisation_energy_eV": 5.52, "electron_affinity_eV": 4.98, "ionisation_energy_hse06_eV": 5.82, "electron_affinity_hse06_eV": 4.74, "gap_at_face_eV": 0.54, "tensile_surface_stress_averaged_over_directions_N_per_m": 0.2, "outer_atoms_move_out_from_slab_middle_A": {"Ag": -0.88}}, "structure": {"cell": {"a": 12.639, "b": 5.698, "c": 6.149, "beta": 118.61}, "sites": [["Ag", "2a", 0, 0, 0], ["Ag", "4c", 0.2191, 0.3434, 0.2694], ["Sb", "2b", 0, 0.4438, 0.5], ["Se", "4c", 0.1435, 0.169, 0.8354], ["S", "4c", 0.1099, 0.6717, 0.3511]], "relaxed_in": "r²SCAN+rVV10", "starting_structure": "a calculated one from the Open Quantum Materials Database", "slab": {"atoms": 32, "thickness_A": 22.2, "surface_cell": {"a": 5.7, "b": 6.15, "gamma": 90.0}}}, "ground_state": {"method": "r²SCAN+rVV10", "program": "dft", "energy_above_hull_meV_per_atom": 42, "magnetic_order": "none"}, "notes_on_the_results": {"notes": ["Relaxing moves Ag atoms by up to 1.1 Å, so the values are of a face that has rearranged, and may no longer end as it was cut.", "The remaining notes are on the crystal's structure and ground state.", "The crystal's relaxation moved far from the starting structure."]}, "run_times": {"this_property": ["The learned potential PET-OMat, first guess at the structure, which DFT may not use (8 atoms): 17 s on 4 vCPUs (AMD EPYC).", "The learned potential PET-OMat, screening and relaxations of candidate slabs, 3 runs (at most 128 atoms): from 63 s (1 face) to 3.8 min (14 faces) on 16 vCPUs (AMD EPYC), summing to 6.0 min.", "r²SCAN+rVV10 relaxation in a fixed cell, 5 runs (cell with vacuum): from 49 s (24 atoms, 16 k-points, 8 steps) to 2.3 min (48 atoms, 8 k-points, 8 steps) on 16 vCPUs (AMD EPYC), summing to 8.1 min.", "r²SCAN+rVV10 single point, 8 runs: from 16 s (16 atoms, 105 k-points) to 97 s (64 atoms, 15 k-points, cell with vacuum) on 16 vCPUs (AMD EPYC), summing to 5.7 min.", "r²SCAN+rVV10 single point, 2 runs: 30 s (8 atoms, 175 k-points) and 36 s (24 atoms, 9 k-points, cell with vacuum) on 4 vCPUs (AMD EPYC).", "r²SCAN+rVV10 single point with band energies, 2 runs (cell with vacuum): 56 s (32 atoms, 25 k-points, bands at 22 k-points) and 3.4 min (64 atoms, 15 k-points, bands at 18 k-points) on 16 vCPUs (AMD EPYC).", "r²SCAN+rVV10 single point with band energies, 2 runs (8 atoms, bands at 1 k-point): 13 s (75 k-points) and 17 s (5×5×5 k-mesh) on 4 vCPUs (AMD EPYC).", "HSE06 single point with band energies (8 atoms, 75 k-points, bands at 2 k-points): 45 s on 16 vCPUs (AMD EPYC).", "HSE06 single point (24 atoms, 9 k-points, cell with vacuum): 7.1 min on 16 vCPUs (AMD EPYC).", "HSE06 single point (48 atoms, 6 k-points, cell with vacuum): 46 min on 32 vCPUs (AMD EPYC).", "Together these used 33 vCPU-hours.", "These runs were for 3 cuts of its faces together."]}}